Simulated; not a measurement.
{"formula": "La4Ge3", "space_group": "I-43d", "property": "electric field gradients and quadrupole couplings", "method": {"name": "r²SCAN", "program": "dft", "known_error": "In our tests on 74 crystals, 83 quadrupole couplings of various elements lay typically 10% from the measured ones, and within 25% four times in five, though small ones can be far off."}, "notes": ["The gradients are for atoms at rest. Vzz is the tensor's principal value of largest size. A coupling is the size of eQVzz/h, for the isotope's tabulated quadrupole moment Q (Stone, IAEA, INDC(NDS)-0833, 2021)."], "caution": "Some of these results are doubtful; see the notes after them.", "values": {"sites": {"La": {"Vzz_1e21_V_per_m2": -5.72, "asymmetry": 0.0, "Vzz_axis": "along ⟨111⟩", "isotope": "139La", "quadrupole_coupling_size_MHz": 28.5, "highest_NQR_line_MHz": 6.11}, "Ge": {"Vzz_1e21_V_per_m2": 4.49, "asymmetry": 0.0, "isotope": "73Ge", "quadrupole_coupling_size_MHz": 21.3, "highest_NQR_line_MHz": 3.55}}}, "structure": {"cell": {"a": 9.397}, "sites": [["La", "16c", 0.0656, 0.0656, 0.0656], ["Ge", "12a", 0.375, 0, 0.25]], "relaxed_in": "r²SCAN", "starting_structure": "a calculated one from the Open Quantum Materials Database"}, "ground_state": {"method": "r²SCAN", "program": "dft", "energy_above_hull_meV_per_atom": 0, "magnetic_order": "none"}, "notes_on_the_results": {"notes": ["Among the atoms of La, Vzz lies along 4 different directions.", "At Ge, a coarser mesh of k-points may change the gradient by up to a quarter, or by 0.04 × 10²¹ V/m² where it is small.", "The remaining notes are on the crystal's structure and ground state.", "The ground state's bands, in r²SCAN, touch or overlap only slightly, and that functional can close a real gap."]}, "run_times": {"this_property": ["r²SCAN single point with electric field gradients, 2 runs (14 atoms): 22 s (6×6×6 k-mesh) and 39 s (8×8×8 k-mesh) on 4 vCPUs (AMD EPYC)."]}}